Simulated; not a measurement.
{"formula": "BaNiO3", "space_group": "P6_3/mmc", "property": "quasiparticle band gap", "method": {"name": "G₀W₀ from r²SCAN with the DFT code's correction for the incomplete basis, without phonons or spin–orbit coupling, but for the values that name the coupling", "program": "The DFT code, with the basis correction from", "known_error": "In our tests on 9 compounds of Fe, Co or Ni, G₀W₀ from r²SCAN with the basis correction and the self-energy's diagonal alone missed 9 measured band gaps by 0.3 eV on average (by 35% in the median) and by 0.4 at worst, and was too wide in 8 and too narrow in 1. Spin–orbit coupling was included in 7 of those tests."}, "notes": ["If the gap lies between d levels of Ni, it is among the least sure in GW, and can change by over 0.5 eV with the functional that GW starts from.", "For the gap with spin–orbit coupling, each band edge is moved as the coupling moves it in r²SCAN.", "Excitons absorb light below this gap: by some tens of meV in a covalent semiconductor, by up to several tenths of an eV in an oxide, and by 1 to 4 eV where molecular ions or separate groups, such as NO₂⁻ or VO₄³⁻, hold them.", "Coordinates of k are in the reciprocal axes of the conventional cell."], "structure": {"cell": {"a": 5.65, "c": 4.779}, "sites": [["Ba", "2c", "1/3", "2/3", 0.25], ["Ni", "2a", 0, 0, 0], ["O", "6h", 0.8531, 0.7062, 0.25]], "relaxed_in": "r²SCAN+U (U = 2.4 eV on Ni)", "starting_structure": "a calculated one from the Materials Project"}, "values": {"band_gap_eV": 2.89, "gap_type": "indirect", "valence_top_at": "Γ", "conduction_bottom_at": "near k = (0.5, 0, 0.39)", "least_direct_gap_eV": 2.98, "least_direct_gap_at": "Γ", "numerical_error_eV": 0.25, "quasiparticle_weight_at_valence_top": 0.69, "quasiparticle_weight_at_conduction_bottom": 0.7, "gap_between_the_same_states_in_r²SCAN_eV": 1.66, "gap_between_the_same_states_with_bare_exchange_eV": 13.5, "band_gap_with_spin_orbit_eV": 2.87, "least_direct_gap_with_spin_orbit_eV": 2.94}, "ground_state": {"method": "r²SCAN+U", "program": "dft", "energy_above_hull_meV_per_atom": 0, "band_gap_eV": 1.95, "magnetic_order": "none"}, "notes_on_the_results": {"notes": ["G₀W₀ starts from r²SCAN without the U, whose gap on this structure is 1.66 eV.", "On 80 k-points, with the screening and the empty bands cut off at 100 eV, G₀W₀'s gap is an unconverged 3.03 eV between the final edge states. Extrapolating the mesh, from 48 and 80 points, changes that by −0.02 eV. The DFT code's own correction for the incomplete basis, taken from two further runs on that finer mesh, one without it and one with it and with the program's own choice of bands and screening cutoff, changes it by −0.12 eV. The numerical error is about ±0.25 eV, mostly from the basis. The basis's share of that error isn't measured for this crystal, but is taken as 40% of the correction, and at least 0.25 eV.", "The compact d levels of Ni converge very slowly with the basis in GW, so where they form a band edge, the gap rests on the DFT code's correction for that basis, and may be off by a few tenths of an eV.", "As is usual, this G₀W₀ takes only the self-energy's diagonal, and linearises the quasiparticle equation. The weights Z are from the runs without the basis correction.", "The DFT code gives the quasiparticle levels and their correction for the basis, and our own scripts extrapolate them in k-points and interpolate them onto a denser mesh of k-points.", "The remaining notes are on the crystal's structure and ground state.", "The crystal's relaxation began in space group P6_3mc with 10 atoms in the primitive cell, and ended within 0.03 Å of the higher symmetry of space group P6_3/mmc."]}, "run_times": {"this_property": ["G₀W₀@r²SCAN quasiparticle energies with their ground state, 2 runs (10 atoms, 346 bands, 100 eV screening cutoff): 6.8 min (80 k-points) and 8.3 min (48 k-points) on 4 vCPUs (Intel Xeon).", "r²SCAN+U single point with band energies, 2 runs (10 atoms, 392 k-points): 18 s (bands at 16 k-points) and 20 s (bands at 2 k-points) on 4 vCPUs (Intel Xeon).", "G₀W₀@r²SCAN quasiparticle energies without the basis correction, with their ground state (10 atoms, 80 k-points, 346 bands, 100 eV screening cutoff): 46 s on 4 vCPUs (Intel Xeon).", "G₀W₀@r²SCAN quasiparticle energies with the basis correction, with their ground state (10 atoms, 80 k-points, 236 bands, 100 eV screening cutoff): 55 s on 4 vCPUs (Intel Xeon).", "r²SCAN single point, 2 runs (10 atoms): 3 s (80 k-points) and 5 s (392 k-points) on 4 vCPUs (AMD EPYC).", "r²SCAN single point with band energies, 3 runs (10 atoms, 80 k-points): from 4 s (bands at 12 k-points) to 9 s (bands at 69 k-points) on 4 vCPUs, summing to 19 s.", "r²SCAN+SOC single point with band energies (10 atoms, 80 k-points, with a search for the band edges): 28 s on 16 vCPUs (AMD EPYC).", "Together these used 79 vCPU-minutes."]}}